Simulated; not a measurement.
{"molecule": "PbOF", "what": "The cross section and rate for the ionisation of fluorooxolead by electrons, with its polarisability, in the gas", "formula": "FOPb", "about": "Each species is calculated as one molecule in vacuum, in its lowest form found. Molecules are chosen to fill series, and some have never been made.", "series": ["The ions of MOF, in the gas", "The ions of PbOFₙ, in the gas"], "method": {"structure": "The lowest form found of the neutral, a doublet, from starts that the learned potential OrbMol-v2 proposed. It was relaxed in ωB97X-D3(BJ), in PySCF.", "cross_section": "The binary-encounter-Bethe (BEB) model of Kim and Rudd (Phys. Rev. A 50, 3954), a formula with no fitted constant, on the binding and kinetic energies of Hartree–Fock orbitals from PySCF 2.15.1. Those are in def2-TZVP. The level with the largest share (92%) of the orbital that ωB97X-D3(BJ)'s ion lacks is moved to ωB97M-V's vertical ionisation energy, as is any that lies above that, and the others keep Hartree–Fock's energies, which are often too deep. The rates depend strongly on those levels, so they're rougher than the peak. It's the total over all the ions that a collision gives, but leaves out excitation followed by autoionisation. Orbitals of like energies are listed together. Atoms beyond Ne have that basis uncontracted, and SBKJC core potentials, after Huo and Kim (Chem. Phys. Lett. 319, 576). Ionisation from those cores is left out. Pb's 5d shell would add 13% to PbF2's peak.", "on_G₀W₀'s_levels": "The same sum, on ωB97X-D3(BJ)'s orbitals in that basis, with their binding energies from PySCF's G₀W₀ (density-fitted, by analytic continuation), and with no level moved. Each estimates a band of the photoelectron spectrum, without spin–orbit coupling, though beyond about 20 eV a real band often breaks up into satellites. Levels that DFT puts deeper than 40 eV only keep DFT's energies, and are marked so. A level's make-up is Löwdin's, in the free atoms' orbitals. Each spin has levels of its own, which only roughly stand for the ion's multiplets.", "dipole_and_polarisability": "ωB97M-V without its VV10 term, in PySCF, with all electrons in x2c-TZVPPall and diffuse functions. The polarisability is the electronic part alone, from the dipole in small static fields."}, "checks_against_measurements": ["On 13 measured peak cross sections of main-group molecules (etchants, CO2 and halides of Si, Ga, Ge and Sn), BEB on Hartree–Fock's levels is off by a mean of 1.54 Å² (20.6%), and it misses the limits that were set beforehand (20% in values, 50% in their differences, and 85% of those with the right sign). Its mean signed error is -9.8%, and its largest is 3.71 Å². Its differences between related molecules are 38% off, and 10 of the 11 that are clearly not zero have the right sign. On those 13, BEB on G₀W₀'s levels is off by 22.7%, and misses the limits too. On 7 more (alcohols, oxides of nitrogen and C2H2), which are too few to judge, the two are off by 12.5% and 20.6%, or 16.1% and 19.5% with a rough value for SiMe4.", "The rates, and the cross sections away from the peak, aren't checked.", "On 240 measured photoelectron bands up to 20 eV, of 50 small closed-shell molecules with no metal (matched in order), G₀W₀ is off by a mean of 0.24 eV (1.6%) and at most 1.0 eV, which passes the limit of 3% that was set beforehand. On 58 measured first bands of closed shells, many with heavy atoms, G₀W₀ is off by a mean of 0.15 eV (1.3%) and at most 0.5 eV, which passes the limit of 3% that was set beforehand. Radicals' aren't checked.", "On 16 measured polarisabilities (of hydrides, halides, three metallocenes and OsO4), ωB97M-V is off by a mean of 0.31 Å³ (3.6%), which passes the limit of 6% that was set beforehand, as do its trends. It had no case like this one, so this counts as unchecked."], "vertical_ionisation_energy_eV": {"ωB97M-V": 10.58, "PBE0-D3(BJ)": 10.5, "r²SCAN-D4": 10.48, "B2GP-PLYP-D3(BJ)": 10.63, "CCSD(T)": 10.62}, "Hartree–Fock_orbitals_[binding_eV,kinetic_eV,electrons]": [[11.0, 39.9, 1, "moved to the ionisation energy"], [11.7, 39.2, 1], [12.2, 55.8, 1], [13.8, 61.4, 1], [14.1, 59.8, 1], [14.7, 69.9, 1], [15.4, 78.9, 4], [16.5, 64.6, 1], [18.4, 41.2, 2], [30.4, 74.6, 1], [35.1, 81.4, 1], [40.0, 104.5, 2], [559.5, 794.7, 2], [713.0, 1013.4, 2]], "BEB_cross_section_Å²": {"12 eV": 0.0817, "15 eV": 0.482, "20 eV": 1.6, "30 eV": 3.39, "50 eV": 5.01, "70 eV": 5.54, "100 eV": 5.61, "200 eV": 4.76, "500 eV": 2.95, "1000 eV": 1.83}, "its_peak": {"eV": 88, "Å²": 5.64}, "BEB_rate_coefficient_for_Maxwellian_electrons_m³_per_s": {"kT = 2 eV": {"value": 7.4e-17, "with_the_methods'_highest_and_lowest_ionisation_energies": [7.3e-17, 7.6e-17]}, "kT = 3 eV": {"value": 7.3e-16, "with_the_methods'_highest_and_lowest_ionisation_energies": [7.3e-16, 7.5e-16]}, "kT = 5 eV": {"value": 5.6e-15, "with_the_methods'_highest_and_lowest_ionisation_energies": [5.6e-15, 5.7e-15]}, "kT = 10 eV": {"value": 3.3e-14, "with_the_methods'_highest_and_lowest_ionisation_energies": [3.3e-14, 3.3e-14]}}, "on_G₀W₀'s_levels": {"G₀W₀_levels_[binding_eV,kinetic_eV,electrons,make-up]": [[10.7, 49.1, 1, "57% O 2p"], [10.9, 57.5, 1, "91% O 2p"], [11.2, 50.5, 1, "45% O 2p, 23% Pb 6s"], [11.8, 61.9, 1, "92% O 2p"], [12.8, 76.5, 1, "63% F 2p, 32% O 2p"], [12.9, 68.5, 1, "70% F 2p"], [13.3, 76.7, 4, "86% F 2p"], [13.9, 63.6, 1, "78% O 2p"], [17.0, 31.9, 2, "60% Pb 6s, 21% F 2p"], [26.9, 76.5, 1, "88% O 2s"], [29.2, 80.9, 1, "90% O 2s"], [34.1, 105.0, 2, "92% F 2s"], [523.4, 793.9, 2, "100% O 1s", "DFT's"], [671.7, 1012.9, 2, "100% F 1s", "DFT's"]], "BEB_cross_section_Å²": {"12 eV": 0.133, "15 eV": 0.825, "20 eV": 2.24, "30 eV": 4.23, "50 eV": 6.02, "70 eV": 6.55, "100 eV": 6.57, "200 eV": 5.5, "500 eV": 3.39, "1000 eV": 2.09}, "its_peak": {"eV": 84, "Å²": 6.62}, "BEB_rate_coefficient_for_Maxwellian_electrons_m³_per_s": {"kT = 2 eV": 1.1e-16, "kT = 3 eV": 1.1e-15, "kT = 5 eV": 7.7e-15, "kT = 10 eV": 4.2e-14}, "agreement": "Its first level, at 10.66 eV, is 1% above ωB97M-V's vertical ionisation energy without its spin–orbit shift. Its peak is 17% above that on Hartree–Fock's levels, and its rate at kT = 3 eV is 47% above theirs."}, "in_ωB97M-V": {"dipole_moment_D": 4.71, "mean_polarisability_Å³": 6.3}, "atoms_in_ωB97X-D3(BJ)_Å": "Pb 0.000 0.000 0.000; O -1.900 -0.857 0.282; F 0.634 -1.499 -1.230", "run_times": ["ωB97X-D3(BJ) relaxations of a neutral species, with its vibrations, and its single points in four functionals and with spin–orbit coupling, and its ions at that structure, its Hartree–Fock orbitals and its dipole in small fields, in PySCF (3 atoms): 341 s on 4 vCPUs (AMD EPYC).", "ωB97X-D3(BJ) single points of a neutral and its cation, with the neutral's Hartree–Fock orbitals and G0W0 levels, in PySCF (3 atoms): 19 s on 4 vCPUs (AMD EPYC)."]}